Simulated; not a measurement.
{"formula": "Ti6MoGa", "space_group": "P-6m2", "property": "electric field gradients and quadrupole couplings", "method": {"name": "r²SCAN", "program": "dft", "known_error": "In our tests on 74 crystals, 83 quadrupole couplings of various elements lay typically 10% from the measured ones, and within 25% four times in five, though small ones can be far off."}, "notes": ["The gradients are for atoms at rest. Vzz is the tensor's principal value of largest size. A coupling is the size of eQVzz/h, for the isotope's tabulated quadrupole moment Q (Stone, IAEA, INDC(NDS)-0833, 2021). A site's number counts its element's sites in the structure's order."], "caution": "Some of these results are doubtful; see the notes after them.", "structure": {"cell": {"a": 5.739, "c": 4.645}, "sites": [["Ti", "3j", 0.4962, 0.5038, 0], ["Ti", "3k", 0.8376, 0.1624, 0.5], ["Mo", "1a", 0, 0, 0], ["Ga", "1d", "1/3", "2/3", 0.5]], "relaxed_in": "r²SCAN", "starting_structure": "a calculated one from the Open Quantum Materials Database"}, "values": {"sites": {"Ti1": {"Vzz_1e21_V_per_m2": -2.06, "asymmetry": 0.89, "isotope": "49Ti", "quadrupole_coupling_size_MHz": 12.3, "highest_NQR_line_MHz": 2.41}, "Ti2": {"Vzz_1e21_V_per_m2": 2.71, "asymmetry": 0.56, "isotope": "49Ti", "quadrupole_coupling_size_MHz": 16.2, "highest_NQR_line_MHz": 3.36}, "Mo": {"Vzz_1e21_V_per_m2": 2.79, "asymmetry": 0.0, "isotope": "95Mo", "quadrupole_coupling_size_MHz": 1.48, "highest_NQR_line_MHz": 0.445}, "Ga": {"Vzz_1e21_V_per_m2": -1.76, "asymmetry": 0.0, "Vzz_axis": "along c", "isotope": "69Ga", "quadrupole_coupling_size_MHz": 7.28, "highest_NQR_line_MHz": 3.64}}}, "ground_state": {"method": "r²SCAN", "program": "dft", "energy_above_hull_meV_per_atom": 130, "magnetic_order": "none"}, "notes_on_the_results": {"notes": ["By Löwdin's projections, Ga's p orbital along the axis of Vzz holds 1.00 electrons, and the two across it 0.96 each on average. These counts move charge from anions to cations, so they compare only between sites with like neighbours, and to about 0.03 electron. In our tests an imbalance of under 0.2 electron followed the gradient poorly.", "At Ti1, Ti2 and Mo, a coarser mesh of k-points may change the gradient by up to a quarter, or by 0.04 × 10²¹ V/m² where it is small.", "Where the asymmetry is near 1, Vzz's sign and axis say little."]}, "run_times": {"this_property": ["r²SCAN single point with electric field gradients (8 atoms, 3,528 k-points): 12 s on 16 vCPUs (AMD EPYC).", "r²SCAN single point with electric field gradients (8 atoms, 1,694 k-points): 39 s on 4 vCPUs (Intel Xeon).", "r²SCAN single point (8 atoms, 891 k-points, spin-polarised): 6.6 min on 4 vCPUs (Intel Xeon).", "Together these used 32 vCPU-minutes."]}}